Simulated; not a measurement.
{"fragment": "CH3CH", "formula": "C2H4", "face": "Ru(10-15)", "about": "Part of a network of reactions for the thermal atomic layer deposition of Ru on itself. The slab was cut from the crystal at rev-vdW-DF2's lattice (a = 2.711, c = 4.276 Å), and is 7.2 Å thick, with its lowest 50% of atoms held. It has narrow (0001) terraces, between steps of both close-packed sorts. In rev-vdW-DF2's tests of this slab with Cl, CO and an adatom, a finer k-mesh than the energies' moved an energy of adsorption by up to 0.01 eV (0.6%), a wider cell (where the site was the same) by 0.01 eV (0.6%), and more held layers by 0.13 eV (7.0%), where the percentages are of those energies' mean size.", "method": "Plane-wave PAW DFT. rev-vdW-DF2 made the structures and vibrations, from starts that learned potentials proposed, and r²SCAN+rVV10, optB88-vdW and RPBE are single points on those structures. optB88-vdW is close kin to rev-vdW-DF2, so their agreement shows little, and RPBE has no dispersion, so it binds large fragments too weakly. A star marks what is adsorbed. Each fragment is alone in its cell on a clean face, where a film that grows is crowded and rough. Energies are electronic, with no zero-point energy unless they say so. The slab is Ru80, with its lowest 40 atoms held, in a cell of 1.35 nm² by 25 Å, with a dipole correction. Its k-mesh is 2×2 shifted for structures and 3×3 for energies, which are extrapolated from a Gaussian smearing of 0.2 eV. Each energy had a search for lower electronic states. rev-vdW-DF2's also tested for a magnet, and the other methods have spin only where it found one. Free molecules and solids were relaxed in rev-vdW-DF2 too, in cells and meshes of their own, and each method has one cutoff for them and the slab. Atoms count as bonded within 1.22 times the sum of their covalent radii plus 0.1 Å, and hollows of different stacking aren't told apart. Wavenumbers are with the slab held still, so by the reduced mass the stretch of a bond to one of its atoms is too low, by up to about half where that atom is much the lighter.", "search": "The learned potential PET-MAD relaxed 40 starts, which were made by docking it at random sites. It then tried 16 changes to the lowest. Another learned potential relaxed 96 more starts. DFT relaxed 5 of the proposed structures.", "known_errors": ["Against 9 binding energies of H, O and small molecules on Ru, Rh and Ir, derived from measurements, the mean absolute error was 0.33 eV (29% of the mean size) in rev-vdW-DF2, 0.49 (43%) in r²SCAN+rVV10, 0.33 (29%) in optB88-vdW and 0.29 (25%) in RPBE. In rev-vdW-DF2, all of them were too strong. RPBE's error is mostly that of NH₃ and two alkanes, which it binds too weakly or not at all. In rev-vdW-DF2, 7 differences between them of over 0.2 eV (0.61 on average) were 25% off, and 100% had the right sign. So rev-vdW-DF2 missed our pass mark (0.2 eV and 25%, with differences under 50% off and 85% right in sign). Trends between faces are barely tested. No measured case had a halogen, a precursor or a large ligand, or was on Mo or a compound.", "A random 75 early fragments were searched again, about three times as hard and from another seed. In rev-vdW-DF2 that found a state over 0.1 eV lower (3% of a mean formation energy) in 6 of them, by at most 0.8 eV. The larger ones among them had had about 50 to 65 starts on PET-MAD, where later ones have 112."], "first_starts_that_became_something_else_on_PET-MAD": {"CHC* + 3 H*": 1, "C2H2* + 2 H*": 1}, "formation_energy_eV": {"reaction": "2 CH4(g) → CH3CH* + 2 H2(g)", "rev-vdW-DF2": 0.89, "r²SCAN+rVV10": 0.93, "optB88-vdW": 0.89, "RPBE": 1.58, "range": "0.69 eV, 64% of their mean size (0.04 eV without RPBE)", "signs": "agree"}, "in_rev-vdW-DF2": {"bonded": "C to 2 Ru", "bonds_to_the_slab_Å": {"C1–Ru(s)": [2.04, 2.04]}, "own_bonds_Å": {"C1–H2": 1.11, "C1–C3": 1.52, "C3–H4": 1.1, "C3–H5": 1.1, "C3–H6": 1.1}, "bader_charge_e": -0.32, "bader_charges_e": {"C1": -0.4, "H2": 0.04, "C3": 0.01, "H4": 0.01, "H5": 0.01, "H6": 0.01}, "work_function_eV": {"clean": 4.87, "with_it": 4.69}, "d_band_centre_of_the_bonded_atoms_when_clean_eV": -1.36, "largest_move_of_a_slab_atom_Å": 0.11, "wavenumbers_cm-1": "73 103 120 218 389 434 585 867 943 985 1157 1332 1411 1413 2871 2900 2950 2980", "poses_and_their_eV_above_it_on_the_structures_mesh": [["C to 2 Ru", 0.0], ["C to 2 Ru", 0.02], ["C to 2 Ru; C to 1 Ru; H to 1 Ru", 0.06], ["C to 2 Ru; C to 1 Ru; H to 1 Ru", 0.11], ["C to 3 Ru; H to 1 Ru", 0.19]], "structure_Å": "C1 0.00 0.00 1.50; H2 0.94 0.10 2.09; C3 -1.25 -0.14 2.36; H4 -2.16 -0.22 1.76; H5 -1.36 0.73 3.03; H6 -1.18 -1.04 3.00; Ru(s) 0.00 1.45 0.07; Ru(s) 0.31 -1.41 0.06"}, "run_times": ["a search for a fragment's poses with the learned potential PET-MAD (86 atoms): 342 s on 16 vCPUs (Intel Xeon).", "relaxations with a learned potential, and not DFT (86 atoms): 12 s on one shared H100.", "rev-vdW-DF2 relaxation of a slab, 6 runs (80 to 86 atoms): 45 to 216 s each on 16 vCPUs (AMD EPYC, Intel Xeon).", "rev-vdW-DF2 single point on a slab, with a search for lower electronic states, 3 runs (80 to 86 atoms): 31 to 440 s each on 16 vCPUs (AMD EPYC).", "r²SCAN+rVV10 single point on a slab, with a search for lower electronic states, 2 runs (80 to 86 atoms): 170 to 828 s each on 16 vCPUs (AMD EPYC, Intel Xeon).", "optB88-vdW single point on a slab, with a search for lower electronic states, 2 runs (80 to 86 atoms): 45 to 79 s each on 16 vCPUs (AMD EPYC).", "RPBE single point on a slab, with a search for lower electronic states, 2 runs (80 to 86 atoms): 39 to 66 s each on 16 vCPUs (AMD EPYC).", "rev-vdW-DF2 force constants of an adsorbate by finite differences in the DFT code (86 atoms): 4,094 s on 16 vCPUs (Intel Xeon)."]}